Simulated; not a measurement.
{"title": "On α-AlF₃(01-12) at its fivefold site, one Al atom takes 3 OH in exchange for the surface's halide", "sort": "ligand exchange", "process": "A model of a step in thermal atomic layer etching. Materials and reagents are varied systematically, so this pair needn't be a known or workable etch.", "surface": "α-AlF₃(01-12) at its fivefold site. The reacting atom is one of the top Al atoms, chosen for its low coordination. It starts with 5 F as neighbours, of which no F is terminal.", "notation": "Each energy is that of its equation's right side less the left, so it's negative where energy is released. What isn't in square brackets is a gas.", "series": [{"series": "On fluorides and fluorinated surfaces, a metal atom takes 3 OH in exchange for the surface's halide", "what_changes": "the surface", "here": "α-AlF₃(01-12) at its fivefold site"}, {"series": "On surfaces of AlF₃, a metal atom takes 3 OH in exchange for the surface's halide", "what_changes": "the face or the site", "here": "α-AlF₃(01-12) at its fivefold site"}, {"series": "On α-AlF₃(01-12) at its fivefold site, one Al atom takes 3 of an anionic ligand in exchange for the surface's halide", "what_changes": "the ligand", "here": "OH"}, {"series": "On α-AlF₃(01-12) at its fivefold site, one Al atom takes one OH after another", "what_changes": "their number", "here": 3}, {"series": "On fluorides and fluorinated surfaces, a metal atom takes as many OH as its valence", "what_changes": "the surface", "here": "α-AlF₃(01-12) at its fivefold site"}], "method": {"slab": "The slab was cut from the crystal, at r²SCAN+rVV10's lattice, as a stoichiometric and nonpolar one whose ending the learned potential PET-MAD chose. Both its sides were relaxed in r²SCAN+rVV10 before its lowest atoms were held. For this record DFT relaxed all but the 56 held atoms of the slab's 192 (Al₄₈F₁₄₄), in a periodic cell of 13.87 by 13.87 Å at 88° (1.92 nm²) that is 30 Å high.", "dft": "Plane-wave PAW DFT in our DFT code, with a cutoff of 570 eV (around which the plane waves fade out), the Γ point alone, Gaussian smearing of 0.02 eV and a dipole correction. Each gas is one molecule in a box, at the same cutoff. Structures were converged on r²SCAN+rVV10's own forces, to 0.03 eV/Å unless a doubt says otherwise, by our optimiser, in which a learned potential only chooses the next point. Each energy is then a single point with a search for lower electronic states, magnetic ones included. The values in HSE06-D3(BJ), rev-vdW-DF2, RPBE and ωB97M-V are such single points on r²SCAN+rVV10's structures, and not those methods' own minima or saddles. RPBE has no dispersion term, so can put a state that dispersion binds, as it does a large adsorbed molecule, far too high.", "search": "Each changed surface was searched with the potential PET-MAD-S 1.6, learned from r²SCAN without spin, with D3(BJ) added, in 432 to 576 relaxations from random starts, short hot dynamics, ligands placed anew and hops of anions. Only forms in which every ligand is whole and bonded to the reacting atom, and no other metal atom has moved by over 1.6 Å, were counted. Those counts include a deeper search, from new starts and with more moves of anions, for the surface with 2 OH on its Al atom and 2 F fewer, the surface with 3 OH on its Al atom and 3 F fewer and the surface without its Al atom and 3 F. The vacancy was also searched without the limit on moves. More starts were then made from these states' forms and their relatives' (with other ligands, or more or fewer, on this slab or a like one), and most were first relaxed and ranked with a second learned potential. Such a start led DFT to the given form of [the surface without its Al atom and 3 F, with its other metal atoms free to change sites]. This record's counts and times leave out that ranking, and the starts that weren't kept. Molecules' shapes and spins were searched with the learned potential OrbMol-v2. DFT relaxed the lowest one or few of each, and its own lowest is given. A lower form may exist.", "crystal": "The bulk crystal is AlF₃ in the space group R-3c, relaxed in r²SCAN+rVV10, with a 5×5×5 mesh of k-points."}, "known_errors": ["This sort missed our check against the temperatures at which chlorosilanes and TiCl₄ begin to etch fluoride powders, which tests only an order. Over 17 cases, the energy of an atom's whole removal from one flat face in r²SCAN+rVV10 put 28 of 38 like pairs (74%) in the measured order, where the mark was 75% and chance gives 50%. Those cases rest on seven slabs, and no other ligand or sort of surface was tested.", "A search with twice the effort and another seed led DFT to a form of one of the changed surfaces over 0.1 eV lower in 11 of 46 repeated cases (by up to 1.33 eV). Those repeats were made without any deeper search. On halides, slabs with 1.5 to 2.1 times the atoms changed 12 cases' energies by 0.076 eV on average (2.1% of their mean size), and by at most 0.22. VASP, on the same structures and where it found the same total moments, changed 26 cases' energies by 0.035 eV on average (1.3% of their mean size), and by at most 0.18. A finer k-mesh changed 24 cases' energies by 0.007 eV on average (0.2% of their mean size), and by at most 0.08.", "With two or more ligands on the atom, one search alone can miss a far lower form. ", "Molecules and crystals passed our check of the changes between like cases, against measured or tabulated enthalpies, which include the vibrations that these energies lack. r²SCAN+rVV10's mean errors, with their shares of the enthalpies' mean size, were 0.17 eV (5%) for 19 sublimations of halides, 0.10 eV (9%) for 13 gaseous dimers and adducts, 0.31 eV (33%) for 9 gas reactions that each exchange two to four F for Cl (half of it from InF₃ alone) and 0.33 eV (35%) for 4 reactions that form gaseous acetylacetonates. In the first two groups its values mostly lie above the enthalpies. On r²SCAN+rVV10's structures the four shares were 4, 8, 50 and 52% in HSE06-D3(BJ); 11, 10, 39 and 46% in rev-vdW-DF2; 43, 42, 41 and 53% in RPBE; 4, 5, 35 and 24% in ωB97M-V.", "Energies are electronic ones, extrapolated to no smearing, with no zero-point, thermal or entropy terms and no spin–orbit coupling. They hold for this slab and coverage, and the slab's size wasn't varied for this case.", "These are differences between minima. No barrier was calculated, nor any decomposition of the ligands, and each gas is the one written molecule, though some would condense or form larger ones."], "values": [{"quantity": "energy to take up the last ligand from its acid", "definition": "[the surface with 2 OH on its Al atom and 2 F fewer] + H₂O → [the surface with 3 OH on its Al atom and 3 F fewer] + HF", "eV": {"r²SCAN+rVV10": 0.46, "HSE06-D3(BJ)": 0.42, "rev-vdW-DF2": 0.43, "RPBE": 0.58, "ωB97M-V": 0.43}, "agreement": "The 4 methods with dispersion agree on the sign, and span 0.04 eV, or 9% of r²SCAN+rVV10's value. RPBE, without dispersion, has the same sign as r²SCAN+rVV10."}, {"quantity": "energy for the atom to leave with its ligands", "definition": "[the surface with 3 OH on its Al atom and 3 F fewer] → [the surface without its Al atom and 3 F] + Al(OH)₃", "eV": {"r²SCAN+rVV10": 6.38, "HSE06-D3(BJ)": 5.95, "rev-vdW-DF2": 5.5, "RPBE": 3.63, "ωB97M-V": 6.19}, "agreement": "The 4 methods with dispersion agree on the sign, and span 0.88 eV, or 14% of r²SCAN+rVV10's value. RPBE, without dispersion, has the same sign as r²SCAN+rVV10."}, {"quantity": "energy for the atom to leave as its plain halide", "definition": "[the starting surface] → [the surface without its Al atom and 3 F] + AlF₃", "eV": {"r²SCAN+rVV10": 5.7, "HSE06-D3(BJ)": 5.23, "rev-vdW-DF2": 4.76, "RPBE": 3.24, "ωB97M-V": 5.46}, "agreement": "The 4 methods with dispersion agree on the sign, and span 0.94 eV, or 16% of r²SCAN+rVV10's value. RPBE, without dispersion, has the same sign as r²SCAN+rVV10."}, {"quantity": "energy of the whole removal from this site", "definition": "[the starting surface] + 3 H₂O → [the surface without its Al atom and 3 F] + Al(OH)₃ + 3 HF", "eV": {"r²SCAN+rVV10": 7.14, "HSE06-D3(BJ)": 6.61, "rev-vdW-DF2": 6.17, "RPBE": 4.71, "ωB97M-V": 6.86}, "agreement": "The 4 methods with dispersion agree on the sign, and span 0.97 eV, or 14% of r²SCAN+rVV10's value. RPBE, without dispersion, has the same sign as r²SCAN+rVV10."}, {"quantity": "energy of the vacancy's healing", "definition": "[the surface without its Al atom and 3 F] → [the surface without its Al atom and 3 F, with its other metal atoms free to change sites]", "eV": {"r²SCAN+rVV10": -0.71, "HSE06-D3(BJ)": -0.54, "rev-vdW-DF2": -0.72, "RPBE": -0.78, "ωB97M-V": -0.74}, "agreement": "The 4 methods with dispersion agree on the sign, and span 0.20 eV, or 28% of r²SCAN+rVV10's value. RPBE, without dispersion, has the same sign as r²SCAN+rVV10."}, {"quantity": "energy of the whole removal from the bulk crystal", "definition": "[one Al atom's share of the bulk crystal] + 3 H₂O → Al(OH)₃ + 3 HF", "eV": {"r²SCAN+rVV10": 4.88, "HSE06-D3(BJ)": 4.52, "rev-vdW-DF2": 4.24, "RPBE": 3.28, "ωB97M-V": 4.65}, "agreement": "The 4 methods with dispersion agree on the sign, and span 0.64 eV, or 13% of r²SCAN+rVV10's value. RPBE, without dispersion, has the same sign as r²SCAN+rVV10."}], "notes": ["The energies of leaving and removal are to the vacancy at the atom's own site. Adding the energy of healing gives them once its neighbours have moved."], "states": {"about": "All of these are r²SCAN+rVV10's, unless a key names another method. An atom's number is its place in the cell, and a bonded neighbour is any atom within about 1.3 times the sum of the covalent radii. A slab's gap and edges are those of the whole thin slab at its k-points, surface states and underside included, so they aren't the material's own. Where a molecule has no bound empty level, its LUMO is a state of its box. The dipole is the whole cell's, and is positive where its positive end is on top. Numbers differ from state to state. Positions are those of the reacting atom, its ligands and their bonded neighbours, or of the atoms around a vacancy, with the vacuum along +z.", "each": [{"state": "the starting surface", "formula": "Al₄₈F₁₄₄", "bonded_neighbours_Å": {"Al16": "F102 1.73, F103 1.75, F101 1.76, F100 1.76, F104 1.76"}, "bonds_that_tie_it_to_the_surface_Å": {"Al16": [1.73, 1.75, 1.76, 1.76, 1.76]}, "bader_charges_e": {"Al16": 2.66}, "gap_eV": {"r²SCAN+rVV10": 6.76, "HSE06-D3(BJ)": 8.2}, "band_edges_from_the_vacuum_eV": {"r²SCAN+rVV10": {"highest_filled": -10.18, "lowest_empty": -3.42}, "HSE06-D3(BJ)": {"highest_filled": -11.37, "lowest_empty": -3.17}}, "dipole_e_Å": 0.0, "positions_Å": "Al16 10.92 3.88 14.53; F100 12.66 4.09 14.42; F101 10.80 5.52 15.13; F102 10.51 4.20 12.88; F103 9.29 3.56 15.10; F104 11.20 2.14 14.41"}, {"state": "the surface with 2 OH on its Al atom and 2 F fewer", "formula": "Al₄₈H₂O₂F₁₄₂", "other_starts_relaxed_by_dft_lie_higher_by_eV": [0.14, 0.25, 0.46], "bonded_neighbours_Å": {"Al16": "F101 1.74, F100 1.78, F102 1.81, O193 1.81, O191 1.81"}, "bonds_that_tie_it_to_the_surface_Å": {"Al16": [1.74, 1.78, 1.81]}, "ligands'_bonds_to_metal_atoms_Å": ["OH: O191–Al16 1.81, O191–Al36 1.87", "OH: O193–Al15 1.86, O193–Al16 1.81"], "rise_from_its_starting_place_Å": 0.01, "bader_charges_e": {"Al16": 2.63, "O191": -1.49, "O193": -1.46, "sum over the ligands": -1.69}, "gap_eV": {"r²SCAN+rVV10": 6.55, "HSE06-D3(BJ)": 7.91}, "dipole_e_Å": 0.29}, {"state": "the surface with 3 OH on its Al atom and 3 F fewer", "formula": "Al₄₈H₃O₃F₁₄₁", "other_starts_relaxed_by_dft_lie_higher_by_eV": [0.01, 0.21, 0.37], "bonded_neighbours_Å": {"Al16": "F101 1.75, F102 1.82, O192 1.80, O190 1.80, O194 1.86"}, "bonds_that_tie_it_to_the_surface_Å": {"Al16": [1.75, 1.82]}, "ligands'_bonds_to_metal_atoms_Å": ["OH: O190–Al16 1.80, O190–Al36 1.87", "OH: O192–Al16 1.80, O192–Al45 1.86", "OH: O194–Al15 1.85, O194–Al16 1.86"], "rise_from_its_starting_place_Å": 0.03, "bader_charges_e": {"Al16": 2.62, "O190": -1.49, "O192": -1.47, "O194": -1.46, "sum over the ligands": -2.54}, "gap_eV": {"r²SCAN+rVV10": 6.5, "HSE06-D3(BJ)": 7.88}, "band_edges_from_the_vacuum_eV": {"r²SCAN+rVV10": {"highest_filled": -9.65, "lowest_empty": -3.16}, "HSE06-D3(BJ)": {"highest_filled": -10.78, "lowest_empty": -2.91}}, "dipole_e_Å": 0.31, "positions_Å": "Al15 11.06 7.37 14.88; Al16 10.92 3.88 14.56; Al36 7.56 3.83 14.97; Al45 14.49 3.83 14.99; F101 10.53 4.22 12.89; F102 11.29 2.13 14.21; O190 9.34 3.39 15.29; H191 9.43 2.61 15.86; O192 12.67 4.18 14.82; H193 12.65 4.95 15.40; O194 10.66 5.60 15.22; H195 10.14 5.59 16.03"}, {"state": "H₂O", "formula": "H₂O", "bonded_neighbours_Å": {"H1": "O2 0.96"}, "bader_charges_e": {"H1": 0.57, "O2": -1.14}}, {"state": "HF", "formula": "HF", "bonded_neighbours_Å": {"H1": "F2 0.92"}, "bader_charges_e": {"H1": 0.72, "F2": -0.72}}, {"state": "the surface without its Al atom and 3 F", "formula": "Al₄₇F₁₄₁", "other_starts_relaxed_by_dft_lie_higher_by_eV": [0.11, 0.18, 0.31], "bonded_neighbours_Å": {"F100": "Al14 1.70", "F101": "Al17 1.64", "Al35": "F176 1.64, F146 1.74, F91 1.78, F103 1.85, F141 1.87", "Al15": "F174 1.64, F98 1.77, F97 1.80, F99 1.82, F137 1.84", "Al17": "F101 1.64, F60 1.76, F114 1.81, F64 1.83, F102 1.83", "Al44": "F179 1.64, F171 1.72, F166 1.77, F167 1.85, F172 1.88", "F99": "Al43 1.78, Al15 1.82", "Al43": "F170 1.73, F168 1.75, F172 1.76, F169 1.77, F99 1.78"}, "gap_eV": {"r²SCAN+rVV10": 6.02, "HSE06-D3(BJ)": 7.42}, "dipole_e_Å": 0.46, "positions_Å": "Al15 11.12 7.30 14.75; Al17 10.87 0.34 14.80; Al35 7.53 3.87 14.70; Al43 14.56 7.33 14.50; Al44 14.53 3.80 14.86; F99 12.89 7.02 15.03; F100 10.51 4.28 12.85; F101 11.01 1.89 15.33"}, {"state": "Al(OH)₃", "formula": "AlH₃O₃", "other_starts_relaxed_by_dft_lie_higher_by_eV": [0.06], "bonded_neighbours_Å": {"Al1": "O6 1.69, O4 1.69, O2 1.69"}, "bader_charges_e": {"Al1": 2.55, "O2": -1.44, "O4": -1.44, "O6": -1.44}, "homo_lumo_gap_eV": {"r²SCAN+rVV10": 6.64, "HSE06-D3(BJ)": 7.45}, "positions_Å": "Al1 8.72 7.67 8.20; O2 10.29 7.19 8.57; H3 10.50 6.42 9.10; O4 7.41 6.78 8.77; H5 6.50 7.01 8.59; O6 8.45 9.05 7.26; H7 9.16 9.59 6.91"}, {"state": "AlF₃", "formula": "AlF₃", "bonded_neighbours_Å": {"Al1": "F4 1.63, F3 1.63, F2 1.63"}, "bader_charges_e": {"Al1": 2.6, "F4": -0.87}}, {"state": "the surface without its Al atom and 3 F, with its other metal atoms free to change sites", "formula": "Al₄₇F₁₄₁", "other_starts_relaxed_by_dft_lie_higher_by_eV": [0.34, 0.46, 0.76, 0.89], "bonded_neighbours_Å": {"Al44": "F101 1.77, F100 1.78, F99 1.81, F91 1.90, F102 1.93, F142 1.97", "F102": "Al17 1.89, Al44 1.93", "F99": "Al44 1.81, Al15 1.90", "F100": "Al44 1.78, Al14 1.80", "F101": "Al44 1.77, Al35 1.84", "Al35": "F177 1.63, F175 1.81, F104 1.82, F178 1.83, F101 1.84", "Al16": "F136 1.76, F149 1.78, F105 1.80, F178 1.82, F104 1.82, F103 1.83", "Al33": "F171 1.63, F148 1.77, F147 1.80, F172 1.81, F166 1.89"}, "gap_eV": {"r²SCAN+rVV10": 6.68, "HSE06-D3(BJ)": 8.1}, "dipole_e_Å": 0.27}]}, "run_times": ["r²SCAN+rVV10 relaxation in our DFT code, with the learned potential PET-MAD choosing the steps, 18 runs (188 to 195 atoms): 57 to 551 s each on 16 vCPUs (AMD EPYC, AMD EPYC 9755, Intel Xeon, Intel Xeon 6975P-C).", "r²SCAN+rVV10 single point in our DFT code, with a search for lower electronic states, 18 runs (188 to 195 atoms): 75 to 399 s each on 16 vCPUs (AMD EPYC, AMD EPYC 9755, Intel Xeon, Intel Xeon 6975P-C).", "search for low forms with the learned potential PET-MAD and D3(BJ), 7 runs (188 to 195 atoms): 2,470 to 7,490 s each on 16 vCPUs (AMD EPYC, Intel Xeon).", "search for low forms with the learned potential PET-MAD and D3(BJ), 3 runs (188 to 192 atoms): 2,976 to 3,801 s each on 32 vCPUs (AMD EPYC).", "rev-vdW-DF2 single point in our DFT code, with a search for lower electronic states, 5 runs (188 to 195 atoms): 57 to 162 s each on 16 vCPUs (AMD EPYC, AMD EPYC 9755, Intel Xeon, Intel Xeon 6975P-C).", "RPBE single point in our DFT code, with a search for lower electronic states, 5 runs (188 to 195 atoms): 40 to 114 s each on 16 vCPUs (AMD EPYC, AMD EPYC 9755, Intel Xeon 6975P-C).", "HSE06-D3(BJ) single point in our DFT code, with a search for lower electronic states, 2 runs (188 to 192 atoms): 16 to 24 s each on one H200.", "ωB97M-V single point in our DFT code, with a search for lower electronic states, 2 runs (188 to 192 atoms): 45 to 52 s each on one H200.", "HSE06-D3(BJ) single point in our DFT code, with a search for lower electronic states, 3 runs (188 to 195 atoms): 21 to 29 s each on one H100.", "ωB97M-V single point in our DFT code, with a search for lower electronic states, 3 runs (188 to 195 atoms): 46 to 53 s each on one H100.", "search for a molecule's low forms with the learned potential OrbMol-v2, 4 runs (2 to 7 atoms): 8 to 21 s each on 8 vCPUs (AMD EPYC).", "r²SCAN+rVV10 relaxation of a molecule in our DFT code, with the learned potential OrbMol-v2 choosing the steps, 5 runs (2 to 7 atoms): 12 to 35 s each on 16 vCPUs (AMD EPYC, Intel Xeon).", "r²SCAN+rVV10 single point of a molecule in our DFT code, with a search for lower electronic states, 5 runs (2 to 7 atoms): 29 to 91 s each on 8 vCPUs (AMD EPYC, Intel Xeon).", "rev-vdW-DF2 single point of a molecule in our DFT code, with a search for lower electronic states, 4 runs (2 to 7 atoms): 18 to 55 s each on 8 vCPUs (AMD EPYC, Intel Xeon).", "RPBE single point of a molecule in our DFT code, with a search for lower electronic states, 4 runs (2 to 7 atoms): 9 to 30 s each on 8 vCPUs (AMD EPYC, Intel Xeon).", "HSE06-D3(BJ) single point of a molecule in our DFT code, with a search for lower electronic states, 4 runs (2 to 7 atoms): 19 to 61 s each on 8 vCPUs (AMD EPYC, Intel Xeon).", "ωB97M-V single point of a molecule in our DFT code, with a search for lower electronic states, 4 runs (2 to 7 atoms): 63 to 158 s each on 8 vCPUs (AMD EPYC, Intel Xeon).", "r²SCAN+rVV10 single point of the bulk crystal in our DFT code, with a search for lower electronic states (8 atoms): 4 s on 16 vCPUs (AMD EPYC).", "rev-vdW-DF2 single point of the bulk crystal in our DFT code, with a search for lower electronic states (8 atoms): 4 s on 16 vCPUs (AMD EPYC).", "RPBE single point of the bulk crystal in our DFT code, with a search for lower electronic states (8 atoms): 3 s on 16 vCPUs (AMD EPYC).", "HSE06-D3(BJ) single point of the bulk crystal in our DFT code, with a search for lower electronic states (8 atoms): 42 s on 16 vCPUs (AMD EPYC).", "ωB97M-V single point of the bulk crystal in our DFT code, with a search for lower electronic states (8 atoms): 23 s on one H200."]}